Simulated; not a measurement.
{"formula": "AgHgAsS3", "space_group": "Cc", "property": "Pockels effect", "method": {"name": "r²SCAN perturbation theory for χ⁽²⁾, the Raman tensors, the Born charges and the vibrations at Γ, in a clamped cell at 0 K and at low optical frequency", "program": "The DFT code, with our own scripts for combining those by Veithen, Gonze and Ghosez's formula", "known_error": "In our tests on ten bulk crystals with gaps over 1.5 eV in r²SCAN, a main entry was typically 16% from the measured one and 0.6 to 1.3 times it, but three or four times off against films of AlN and GaN, and other entries were rougher."}, "notes": ["r is in Voigt's notation, with x along a, y along b and z normal to both. Symmetry gives the entries that aren't listed, and all change sign in the inverted crystal.", "Each largest value is over all polarisations of the light and directions of the field. The field's sense, which isn't given, is the one that makes r positive, and its parts' signs follow that.", "A field E changes the refractive index n by −n³rE/2.", "The electrons' and the ions' parts are given for the six largest entries only.", "The tests that give the known error had no compound of Hg.", "The values leave out spin–orbit coupling.", "The remaining notes are on the crystal's structure and ground state.", "r²SCAN puts Cu's and Ag's filled d levels too high, so such a compound's gap is typically 0.6 to 1.1 eV too narrow, and can close."], "values": {"largest_r_pm_per_V": 19.7, "largest_n3r_pm_per_V": 403, "largest_n3r_over_the_permittivity_along_the_field_pm_per_V": 16.8, "of_the_largest_r": {"light_polarised": "at θ = 67° from z and φ = 0° from x", "field": "at θ = 37° from z and φ = 0° from x", "electrons_part_pm_per_V": 2.98, "ions_part_pm_per_V": 16.7, "clamped_permittivity_along_the_field": 25.0, "vibrations_that_give_most": [{"frequency_cm-1": 26, "part_pm_per_V": 7.47, "kinetic_energy": "50% on Hg and 31% on Ag"}, {"frequency_cm-1": 34, "part_pm_per_V": 5.67, "kinetic_energy": "48% on Ag and 40% on Hg"}, {"frequency_cm-1": 99, "part_pm_per_V": 2.01, "kinetic_energy": "48% on As, 33% on S and 15% on Ag"}]}, "of_the_largest_n3r_over_the_permittivity": {"light_polarised": "at θ = 67° from z and φ = 0° from x", "field": "at θ = 57° from z and φ = 0° from x", "refractive_index": 2.728, "r_pm_per_V": 18.5, "electrons_part_pm_per_V": 3.3, "ions_part_pm_per_V": 15.2, "clamped_permittivity_along_the_field": 22.3, "vibrations_that_give_most": [{"frequency_cm-1": 34, "part_pm_per_V": 6.07, "kinetic_energy": "48% on Ag and 40% on Hg"}, {"frequency_cm-1": 26, "part_pm_per_V": 5.07, "kinetic_energy": "50% on Hg and 31% on Ag"}]}, "r_pm_per_V": {"r13": -14.7, "r11": -7.37, "r51": -7.23, "r21": 5.12, "r53": -5.1, "r62": 4.53, "r23": -2.96, "r31": -2.42, "r33": 2.3, "r42": -0.95}, "electrons_parts_pm_per_V": {"r13": -1.62, "r11": -1.85, "r51": -1.7, "r21": 2.31, "r53": -0.73, "r62": 2.5}, "ions_parts_pm_per_V": {"r13": -13.1, "r11": -5.52, "r51": -5.53, "r21": 2.81, "r53": -4.37, "r62": 2.03}, "refractive_indices_for_light_polarised": {"at θ = 45° from z and φ = 0° from x": 2.703, "at θ = 45° from z and φ = 180° from x": 2.904, "along b": 2.963}}, "structure": {"cell": {"a": 6.701, "b": 11.339, "c": 7.848, "beta": 114.13}, "sites": [["Ag", "4a", 0, 0.0195, 0], ["Hg", "4a", 0.0231, 0.3189, 0.5332], ["As", "4a", 0.0278, 0.3528, 0.0485], ["S", "4a", 0.3953, 0.375, 0.1936], ["S", "4a", 0.4268, 0.0093, 0.1742], ["S", "4a", 0.469, 0.2855, 0.7377]], "relaxed_in": "r²SCAN", "starting_structure": "a measured one from the Crystallography Open Database"}, "ground_state": {"method": "r²SCAN", "program": "dft", "energy_above_hull_meV_per_atom": 4, "magnetic_order": "none"}, "notes_on_the_results": {"notes": ["The electrons' response keeps r²SCAN's own gap, which is about 1.5 eV on its k-mesh, though a mesh can miss the band edges. The cell is clamped, as above its acoustic resonances, so the part that a piezoelectric strain adds is left out.", "An assumed error of 0.06 eV/Å² in the force constants could change the largest r by about 2.68 pm/V.", "The product n³r is largest for about the same light and field as r.", "An assumed error of 0.06 eV/Å² in the force constants could change the r in the largest n³r over the permittivity by about 2.17 pm/V."]}, "run_times": {"this_property": ["r²SCAN DFPT Raman tensors and χ⁽²⁾ with their ground state (12 atoms, 48 k-points, 5×5×5 k-mesh for the density and further k-points of its own for the field's response): 9.1 min on 16 vCPUs (Intel Xeon).", "r²SCAN DFPT Γ-point phonons, permittivity and Born charges with their ground state (12 atoms, 63 k-points, further k-points of its own for the field's response): 95 s on 16 vCPUs (AMD EPYC).", "r²SCAN DFPT Γ-point phonons with their ground state (12 atoms, 216 k-points): 1.8 min on 16 vCPUs (AMD EPYC).", "Together these used 3.3 vCPU-hours."]}}